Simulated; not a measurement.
{"formula": "Cu5O2(PO4)2", "space_group": "P-1", "property": "orbital make-up of the electronic states", "method": {"name": "r²SCAN, with Löwdin's projections of the states", "program": "our DFT code", "known_error": "In our tests on 61 crystals, our DFT code and VASP agreed within 0.05 eV on a centre and 1 point on a share nine times in ten, but another choice of orbitals often changes a share by 10 to 60% of itself, and typically moves a centre by 0.1 eV, or by 0.3 for an early metal's d and 0.7 for a metal's p."}, "notes": ["Our DFT code projects the states on free atoms' orbitals, made orthogonal by Löwdin's method, and our own script averages over energy, so counts and shares are approximate.", "A shell's centre is the mean energy of the middle 80% of its filled states, over all its element's atoms, and its marks are the means around their 10% and 90% points. Its count includes its share of the bonds, so a formally empty shell has one too.", "What a shell has below the lowest energy that is counted, as in the 2s bands of N, O and F, is left out, so its count can be short.", "Energies are from the valence-band top, and states are counted down to −12 eV. A shell may have gaps between its marks, so its centre is a mean and needn't be a level. Weight in a distant band can pull a mark far out, and the centre too.", "The shares of the highest filled and the lowest empty state are means over any states that are degenerate with them. Those within 0.3 eV can differ, since a flatter band nearby can outweigh that state.", "The rest of the states lies in shells that aren't named, such as most elements' outer s, or in no orbital, as between the atoms. Most metals' empty p shells aren't projected on, so their neighbours' counts and shares take in part of that weight.", "The remaining notes are on the crystal's structure and ground state.", "r²SCAN can choose the wrong magnetic order, or give one to a crystal that really has none."], "caution": "The crystal's structure or ground state is in some doubt; see the notes after the results.", "values": {"filled_shells": {"Cu 3d": {"electrons_per_atom": 9.2, "centre_eV": -2.13, "lower_mark_eV": -4.8, "upper_mark_eV": -0.7}, "P 3p": {"electrons_per_atom": 1.1, "centre_eV": -6.28, "lower_mark_eV": -7.5, "upper_mark_eV": -2.8}, "O 2p": {"electrons_per_atom": 5.1, "centre_eV": -4.11, "lower_mark_eV": -7.3, "upper_mark_eV": -1.1}}, "shares_within_0.3_eV_of_the_valence_band_top_percent": {"O 2p": 51, "Cu 3d": 45, "the rest": 4}, "shares_within_0.3_eV_of_the_conduction_band_bottom_percent": {"Cu 3d": 63, "O 2p": 29, "P 3p": 1, "the rest": 7}, "shares_of_the_highest_filled_state_percent": {"O 2p": 53, "Cu 3d": 43, "the rest": 4}, "shares_of_the_lowest_empty_state_percent": {"Cu 3d": 64, "O 2p": 28, "P 3p": 1, "the rest": 7}}, "structure": {"cell": {"a": 5.242, "b": 5.263, "c": 7.628, "alpha": 82.73, "beta": 89.67, "gamma": 68.25}, "sites": [["Cu", "1a", 0, 0, 0], ["Cu", "2i", 0.1182, 0.7497, 0.6381], ["Cu", "2i", 0.2845, 0.3824, 0.0545], ["P", "2i", 0.4505, 0.844, 0.2893], ["O", "2i", 0.0475, 0.6829, 0.8848], ["O", "2i", 0.1889, 0.8989, 0.3988], ["O", "2i", 0.3032, 0.3765, 0.6112], ["O", "2i", 0.3782, 0.7524, 0.1128], ["O", "2i", 0.4929, 0.8901, 0.7599]], "relaxed_in": "r²SCAN", "starting_structure": "a measured one from the Crystallography Open Database"}, "ground_state": {"method": "r²SCAN", "program": "our DFT code", "energy_above_hull_meV_per_atom": 6, "magnetic_order": "antiferromagnetic"}, "notes_on_the_results": {"notes": ["The remaining notes are on the crystal's structure and ground state.", "Without a U, the gap in r²SCAN of a compound with moments on an open d shell can be several times too narrow."]}, "run_times": {"this_property": ["Our DFT code, r²SCAN single point with density of states (34 atoms, 75 k-points, 576-point k-mesh for the density of states, spin-polarised): 2.1 min on 16 vCPUs (AMD EPYC)."]}}